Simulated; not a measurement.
{"fragment": "SiClI", "formula": "SiClI", "face": "TiSi(210)", "about": "Part of a network of reactions for the thermal atomic layer deposition of TiSi on itself. The slab was cut from the crystal at rev-vdW-DF2's lattice (a = 6.520, b = 3.632, c = 4.994 Å), and is 8.2 Å thick, with its lowest 56% of atoms held and Si outermost. In rev-vdW-DF2 it had the lowest surface energy of 38 endings of 9 low-index faces that aren't polar, each in its smallest cell, at chemical potentials midway between those of the film's equilibria with its two neighbouring solids. In rev-vdW-DF2's tests of this slab with Cl, CO and an adatom, a finer k-mesh than the energies' moved an energy of adsorption by up to 0.005 eV (0.3%), a wider cell (where the site was the same) by 0.006 eV (0.4%), and more held layers by 0.03 eV (1.6%), where the percentages are of those energies' mean size.", "method": "Plane-wave PAW DFT. rev-vdW-DF2 made the structures and vibrations, from starts that learned potentials proposed, and r²SCAN+rVV10, optB88-vdW and RPBE are single points on those structures. optB88-vdW is close kin to rev-vdW-DF2, so their agreement shows little, and RPBE has no dispersion, so it binds large fragments too weakly. A star marks what is adsorbed. Each fragment is alone in its cell on a clean face, where a film that grows is crowded and rough. Energies are electronic, with no zero-point energy unless they say so. The slab is Ti32Si32, with its lowest 36 atoms held, in a cell of 0.97 nm² by 25 Å, with a dipole correction. Its k-mesh is 2×2 shifted for structures and 3×3 shifted for energies, which are extrapolated from a Gaussian smearing of 0.2 eV. Each energy had a search for lower electronic states. rev-vdW-DF2's also tested for a magnet, and the other methods have spin only where it found one. Free molecules and solids were relaxed in rev-vdW-DF2 too, in cells and meshes of their own, and each method has one cutoff for them and the slab. Atoms count as bonded within 1.22 times the sum of their covalent radii plus 0.1 Å, and hollows of different stacking aren't told apart. Wavenumbers are with the slab held still, so by the reduced mass the stretch of a bond to one of its atoms is too low, by up to about half where that atom is much the lighter.", "search": "The learned potential PET-MAD relaxed 112 starts, which were made by docking it at random sites. It then tried 64 changes to the lowest. Another learned potential relaxed 144 more starts. DFT relaxed 5 of the proposed structures.", "known_errors": ["Against 9 binding energies of H, O and small molecules on Ru, Rh and Ir, derived from measurements, the mean absolute error was 0.33 eV (29% of the mean size) in rev-vdW-DF2, 0.49 (43%) in r²SCAN+rVV10, 0.33 (29%) in optB88-vdW and 0.29 (25%) in RPBE. In rev-vdW-DF2, all of them were too strong. RPBE's error is mostly that of NH₃ and two alkanes, which it binds too weakly or not at all. In rev-vdW-DF2, 7 differences between them of over 0.2 eV (0.61 on average) were 25% off, and 100% had the right sign. So rev-vdW-DF2 missed our pass mark (0.2 eV and 25%, with differences under 50% off and 85% right in sign). Trends between faces are barely tested. No measured case had a halogen, a precursor or a large ligand, or was on Mo or a compound.", "A random 75 early fragments were searched again, about three times as hard and from another seed. In rev-vdW-DF2 that found a state over 0.1 eV lower (3% of a mean formation energy) in 6 of them, by at most 0.8 eV. The larger ones among them had had about 50 to 65 starts on PET-MAD, where later ones have 112."], "first_starts_that_became_something_else_on_PET-MAD": {"SiCl* + I*": 11, "Cl* + I* + Si*": 7}, "formation_energy_eV": {"reaction": "HCl(g) + SiH4(g) + HI(g) → SiClI* + 3 H2(g)", "rev-vdW-DF2": -2.9, "r²SCAN+rVV10": -2.75, "optB88-vdW": -2.88, "RPBE": -1.72, "range": "1.18 eV, 46% of their mean size (0.15 eV without RPBE)", "signs": "agree"}, "in_rev-vdW-DF2": {"bonded": "Cl to 1 Ti; Si to 1 Si and 2 Ti; I to 1 Ti", "bonds_to_the_slab_Å": {"Cl1–Ti(s)": [2.55], "Si2–Ti(s)": [2.44, 3.11], "Si2–Si(s)": [2.81], "I3–Ti(s)": [2.91]}, "own_bonds_Å": {"Cl1–Si2": 2.25, "Si2–I3": 2.67}, "bader_charge_e": -0.62, "bader_charges_e": {"Cl1": -0.71, "Si2": 0.5, "I3": -0.41}, "work_function_eV": {"clean": 4.59, "with_it": 4.64}, "d_band_centre_of_the_bonded_atoms_when_clean_eV": 1.03, "largest_move_of_a_slab_atom_Å": 0.17, "wavenumbers_cm-1": "39 51 81 98 123 137 172 251 357", "poses_and_their_eV_above_it_on_the_structures_mesh": [["Cl to 1 Ti; Si to 1 Si and 2 Ti; I to 1 Ti", 0.0], ["Cl to 1 Ti; Si to 1 Si and 2 Ti; I to 1 Ti", 0.02], ["Cl to 1 Ti; Si to 1 Si and 2 Ti; I to 1 Ti", 0.16], ["Cl to 1 Ti; Si to 1 Si and 2 Ti; I to 1 Ti", 0.18], ["Si to 1 Si and 2 Ti; I to 1 Ti", 0.25]], "structure_Å": "Cl1 0.00 0.00 2.20; Si2 1.91 -0.91 1.45; I3 1.78 -3.32 2.59; Ti(s) -0.15 0.69 -0.25; Si(s) 0.40 -1.73 -0.78; Ti(s) 2.74 -0.56 -0.82; Ti(s) 2.12 -3.71 -0.27"}, "run_times": ["a search for a fragment's poses with the learned potential PET-MAD (67 atoms): 334 s on 16 vCPUs (Intel Xeon).", "relaxations with a learned potential, and not DFT (67 atoms): 12 s on one shared H100.", "rev-vdW-DF2 relaxation of a slab, 6 runs (64 to 67 atoms): 43 to 101 s each on 16 vCPUs (AMD EPYC, Intel Xeon).", "rev-vdW-DF2 single point on a slab, with a search for lower electronic states, 3 runs (64 to 67 atoms): 60 to 725 s each on 16 vCPUs (AMD EPYC, Intel Xeon).", "r²SCAN+rVV10 single point on a slab, with a search for lower electronic states, 2 runs (64 to 67 atoms): 181 to 346 s each on 16 vCPUs (Intel Xeon).", "optB88-vdW single point on a slab, with a search for lower electronic states, 2 runs (64 to 67 atoms): 34 to 72 s each on 16 vCPUs (AMD EPYC, Intel Xeon).", "RPBE single point on a slab, with a search for lower electronic states, 2 runs (64 to 67 atoms): 32 to 60 s each on 16 vCPUs (Intel Xeon).", "rev-vdW-DF2 force constants of an adsorbate by finite differences in the DFT code (67 atoms): 322 s on 16 vCPUs (Intel Xeon)."]}